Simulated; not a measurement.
{"formula": "LuPd3", "space_group": "Pm-3m", "property": "relaxed structure and ground state", "method": {"name": "r²SCAN+D3", "program": "dft", "in_general": "The crystal is relaxed with density functional theory in a plane-wave PAW code, using r²SCAN+D3, with spin. That is r²SCAN, a meta-GGA functional, with the D3(BJ) correction for dispersion forces. DFT starts from a learned potential's guess (PET-MAD or PET-OMat) where that lies near the starting structure, and from the starting structure too where the guess goes far. A few collinear magnetic orders are tried wherever a moment survives, and the relaxation keeps the starting symmetry unless such an order lowers it. All this is at 0 K, for perfectly ordered crystals, without zero-point energy, spin–orbit coupling or a Hubbard U. D3 adds an attraction between pairs of atoms, whose strength goes by their elements and their numbers of neighbours. It is used with Becke–Johnson damping and without its three-body term. D4 has one, but its pair terms differ too, since they depend on charges and have other fitted numbers. In the binding between layers, chains or molecules, that difference outweighed the triples in about half of 38 crystals that we compared. For some elements the pairs' strength can change abruptly with the number of neighbours, which put steps of up to 75 meV per atom in the energies of their measured crystals as we scaled the cells. Such steps turned up with Cr, Mn, Fe, Co, Ni, Ge, Mo, Tc, Ru, Pd, In, Sn, W, Re, Tl and Pb, though seldom with some of them."}, "notes": ["The dispersion term of r²SCAN+D3 can change abruptly with an atom's number of neighbours. As we scaled measured crystals' cells, this put steps of up to 2 meV per atom in the energies of some with Pd. We didn't check this crystal or its elements' references for such a step. One could make its cell and energy wrong."], "values": {"volume_Å3_per_atom": 16.29, "density_g_per_cm3": 12.59, "formation_energy_eV_per_atom": -0.928, "band_gap_eV": 0.0, "magnetic_order": "none"}, "structure": {"cell": {"a": 4.024}, "sites": [["Lu", "1a", 0, 0, 0], ["Pd", "3c", 0, 0.5, 0.5]], "relaxed_in": "r²SCAN+D3", "starting_structure": "a measured one from the Crystallography Open Database", "before_relaxation": {"space_group": "Pm-3m", "cell": {"a": 4.029}, "sites": [["Lu", "1a", 0, 0, 0], ["Pd", "3c", 0, 0.5, 0.5]]}}, "measured": ["Measured at an unlisted temperature: a = 4.029 Å (Erdmann and Keller, Journal of Solid State Chemistry 7, 40, 1973; COD 1523562). The relaxed volume is 0.4% smaller."], "notes_on_the_results": {"notes": ["Relaxed LuPd₃: space group Pm-3m, 4 atoms in the primitive cell, 16.29 Å³ per atom, 12.59 g/cm³", "Neighbours: Lu has 12 Pd at 2.85 Å [cuboctahedron]. Pd has 4 Lu at 2.85 Å and 8 Pd at 2.85 Å [cuboctahedron].", "Formation energy: −0.928 eV per atom, from hcp Lu (space group P6_3/mmc, ferromagnetic in r²SCAN+D3, unlike the real metal; the moments lower it by about 25 meV per atom) and fcc Pd (space group Fm-3m, ferromagnetic in r²SCAN+D3, unlike the real metal; the moments lower it by about 10 meV per atom).", "Magnetism: no moments. No lower state came from starting with parallel spins.", "Band gap (r²SCAN+D3): none, so it is a metal. The density of states at the Fermi level, averaged over about 0.1 eV, is 0.51 per eV per atom."]}, "run_times": {"this_calculation": ["r²SCAN+D3 single point, 4 runs (4 atoms): from 3 s (128 k-points, spin-polarised) to 5 s (500 k-points, spin-polarised, light settings) on 4 vCPUs (AMD EPYC), summing to 15 s.", "r²SCAN+D3 relaxation, 2 runs (4 atoms): 4 s (9×9×9 k-mesh, 5 steps) and 9 s (3,456 k-points, 4 steps) on 4 vCPUs (AMD EPYC).", "r²SCAN+D3 single point with band energies (4 atoms, 686 k-points, bands at 140 k-points): 6 s on 4 vCPUs (AMD EPYC).", "s-dftd3, D3 dispersion energies at several volumes (4 atoms): 1 s on 4 vCPUs (AMD EPYC).", "Together these used 2.3 vCPU-minutes."]}}